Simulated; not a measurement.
{"formula": "CsZnNpTe3", "space_group": "Cmcm", "property": "Mössbauer parameters", "of": {"nucleus": "237Np"}, "method": {"name": "r²SCAN+rVV10", "program": "dft", "known_error": "In our tests its isomer shifts missed 6 measured ones by 6 mm/s on average, of a range of 92."}, "notes": ["The parameters are for atoms at rest. They are calculated with harder PAW data than usual. Velocities are for the γ ray of 59.54 keV. The coupling is eQVzz, for the ground level's tabulated quadrupole moment Q of +3886 mb (Stone, IAEA, INDC(NDS)-0833, 2021).", "The isomer shift is against NpAl₂, from the density at the nucleus by a straight line that is fitted to the measured shifts of 6 sites. So few sites, of which only one is in a metal, make the known error itself unsure. The one of Np(VI) was missed by 16 mm/s when it was left out of the fit. We haven't compared this nucleus's calculated couplings with measured ones.", "Spin–orbit coupling is left out, which can move the gradients at and beside Np and Te. In our tests it moved some heavy elements' by next to nothing, and Bi's in Bi₂Se₃ by over half.", "The gradients are those of the magnetic state, whose order, uneven filling of the orbitals or slight distortion can give a site a gradient or an asymmetry that the structure's symmetry forbids.", "The remaining notes are on the crystal's structure and ground state.", "A partly filled 5f shell has several states in r²SCAN, and a calculation can end in one that is up to 0.1 eV per atom above the lowest, with another gap and another ranking of the magnetic orders.", "The ground state's moments on neptunium are the spins alone, without the orbital moments that spin–orbit coupling brings. The real moments on neptunium, and their order, may be quite different, or they may vanish.", "The ground state's two gaps alone don't show whether spin–orbit coupling has inverted the bands.", "With moments on an open 5f shell, the gap in r²SCAN+rVV10 was typically one to two thirds of HSE06's in our tests, both without spin–orbit coupling, which may narrow them.", "With spin–orbit coupling a gap in r²SCAN+rVV10 is usually too narrow, unless the bands are inverted, so it needn't be nearer the real one than the gap without.", "r²SCAN+rVV10 can choose the wrong magnetic order, or give one to a crystal that really has none."], "caution": "The crystal's structure or ground state is in some doubt; see the notes after the results.", "structure": {"cell": {"a": 4.477, "b": 16.66, "c": 11.892}, "sites": [["Cs", "4c", 0, 0.2571, 0.25], ["Zn", "4c", 0, 0.541, 0.25], ["Np", "4a", 0, 0, 0], ["Te", "4c", 0, 0.9418, 0.25], ["Te", "8f", 0, 0.3744, 0.5626]], "relaxed_in": "r²SCAN+rVV10", "starting_structure": "a calculated one from the Alexandria database"}, "values": {"sites": {"Np": {"isomer_shift_mm_per_s": 24, "quadrupole_coupling_mm_per_s": null}}}, "ground_state": {"method": "r²SCAN+rVV10", "program": "dft", "energy_above_hull_meV_per_atom": 0, "magnetic_order": "ferromagnetic", "kind_of_order_is_decided_in_this_method": false}, "notes_on_the_results": {"notes": ["At Np the calculation gives a quadrupole coupling eQVzz of +15.02 mm/s, from Vzz = +7.68 towards a neighbouring Te and η = 0.25, with Vzz in 10²¹ V/m².", "No quadrupole coupling is given as a value, since the f shell may be partly filled, and this calculation can't be relied on for which of its orbitals are filled.", "No hyperfine field is given, since at Np it usually comes mostly from the 5f electrons' orbital moment, which needs spin–orbit coupling.", "The remaining notes are on the crystal's structure and ground state.", "The magnetic order is undecided, since the lowest states are too close to rank with confidence."]}, "run_times": {"this_property": ["r²SCAN+rVV10 single point with electric field gradients (12 atoms, 120 k-points, spin-polarised, 800 eV cutoff): 4.8 min on 16 vCPUs (Intel Xeon)."]}}